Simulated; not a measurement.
{"material": "amorphous SiO₂/largely crystalline HfO₂ with an oxide layer of 75% Dy and 25% Sc", "family": "dipole layers between amorphous silica and largely crystalline hafnia", "design": {"dopant": "Sc", "codopant": "Dy", "share": 75}, "added_cations_1e14_per_cm2": {"Dy": 5.44, "Sc": 1.81}, "method": "Learned potentials made this structure. NEP89 quenched the two films, and PET-MAD relaxed them, and then, with every mass set to 25 u, melted the middle of the stack at 5000 K, held it at 3200 K for 4.5 ps, cooled it to 1400 K in 9 ps and then to 100 K, and relaxed it. r²SCAN in our DFT code at 500 eV (PAW, Γ point, dipole correction) then relaxed it for up to 12 steps, towards 0.12 eV/Å. Atoms tagged 0 stayed where the potentials put them, and those tagged 2 moved as one body. The undoped stacks' and crystalline oxides' values were calculated beforehand in our DFT code, with the same PAW files. A threshold shift is the vacuum step of a blank, which is the same stack with a layer of HfO₂, less this stack's. The learned potential is poor for open 4f shells, so it melted Y in place of Dy, and only the DFT relaxation tells the two apart. There Dy is trivalent, with its 4f electrons held in the core, so their levels are left out of the gap.", "check_against_measurements": "This method missed its check: for six elements, differences between mean shifts were 0.32 V off, where 0.25 was allowed and predicting no change gives 0.44. That supports a large change's direction, and not its size. The other quantities are unchecked. Measured with Dy alone, in other stacks: about −0.25 V from a 1 nm cap, of which an unknown share reached the interface (Van Elshocht et al., Journal of Vacuum Science and Technology B 27, 209, 2009). Measured with Sc alone, in other stacks: −0.05 V for a whole film of its oxide, with fixed charge taken out (Adachi et al., ECS Transactions 11(4), 157, 2007).", "limits": "There is no silicon channel, gate metal or fixed charge, and the layer was put at the interface by hand. The potentials have no explicit long-range electrostatics. PET-MAD's energies favour large dipoles more than r²SCAN's do, so it probably exaggerates differences between layers. The slab's free faces can set its gap. The melt's height is fixed by an assumed volume for each oxide, which the added thickness mostly repeats.", "note": "This is one small glass. Its step scatters from glass to glass by 0.6 to 1.2 V, depending on the layer, so only the mean of many is a prediction. A state's shares are as our DFT code divides it among the atoms, and another division would give other shares.", "caution": "Some of these results are doubtful; see the notes after them.", "zero_of_the_shifts": "The blank only adds HfO₂ to HfO₂, which should shift nothing, yet its vacuum step lies 0.26 ± 0.05 V from that of the stack with no layer, for an unknown cause. So the zero of these shifts is unsure by about that much, and those from the blank were mostly more negative than the measured ones.", "threshold_shift_of_all_cells_V": {"mean": -0.432, "standard_error": 0.078, "cells": 127, "mean_from_the_stack_with_no_layer": -0.169}, "r2SCAN": {"vacuum_step_hafnia_less_silica_eV": -1.889, "slab_gap_eV": 4.181, "highest_filled_state_shares": {"Si": 0.03, "O": 0.95, "Hf": 0.0, "Dy": 0.01, "Sc": 0.0}, "lowest_empty_state_shares": {"Si": 0.0, "O": 0.39, "Hf": 0.6, "Dy": 0.0, "Sc": 0.0}, "threshold_shift_V": -0.253, "largest_force_left_eV_per_angstrom": 0.09, "dopants": {"Dy": {"effective_coordination_number": 5.76, "oxygen_bond_angstrom": 2.304, "share_of_its_oxygens_on_Si": 0.68, "share_of_its_oxygens_on_Hf": 0.46}, "Sc": {"effective_coordination_number": 4.65, "oxygen_bond_angstrom": 2.06, "share_of_its_oxygens_on_Si": 0.6, "share_of_its_oxygens_on_Hf": 0.4}}, "Si_O_Si_bridges": 37, "oxygens_on_one_Si": 22, "O_O_bonds": 0}, "structure_from_the_learned_potentials": {"cell_angstrom": [10.5, 10.5, 29.0], "elements": "Si Si O O O Si O Si Si O O Si O O Si O O O O O O Si O O Si Si Si Si O O O Si O O O O Si O Si O O O O O Si O O O Si O O Si O Si O O Si O O O Si O Si O O O O O Si O Si O Hf O Hf O O O O O O O O O Hf Hf Hf Hf O O O O O O O Hf Hf Hf O O O O O Hf Hf O O O O Hf O Hf O O O Hf O Hf Hf O Hf O O Hf O O O O Hf Hf Hf O Hf O O O O O Hf O Hf O O O O O Dy O O Dy O O Dy O Sc O O Sc Dy O Dy O Dy O", "tags": "11010011101110000100101101000010011000100000001101111100010111110011101111111111112121212122211211222122222122221212212212121221212111212111122211111111111111111111", "positions_angstrom": [[5.087, 6.871, 16.035], [5.686, 7.515, 9.5], [6.332, 1.3, 5.195], [7.843, 0.874, 12.096], [5.314, 8.679, 8.403], [4.929, 1.329, 6.049], [5.009, 1.317, 11.893], [8.322, 4.637, 10.439], [0.009, 6.123, 13.796], [9.841, 3.925, 6.922], [8.586, 3.529, 11.52], [9.392, 9.056, 17.989], [7.054, 5.471, 11.115], [1.359, 10.039, 5.442], [8.41, 9.022, 7.39], [3.289, 8.158, 5.622], [5.456, 6.79, 6.419], [4.65, 5.059, 12.483], [3.045, 9.826, 7.635], [9.927, 9.384, 6.96], [4.453, 6.547, 9.98], [8.284, 3.799, 7.384], [2.61, 1.954, 10.57], [0.637, 2.643, 18.269], [10.483, 0.13, 6.087], [1.79, 9.077, 12.365], [7.74, 1.018, 5.97], [6.879, 6.454, 7.113], [4.402, 2.863, 6.129], [0.426, 1.409, 6.957], [1.018, 9.449, 13.799], [3.821, 6.833, 6.401], [3.861, 0.31, 5.359], [6.274, 1.741, 14.055], [6.708, 6.553, 16.01], [8.003, 7.577, 6.784], [0.567, 2.962, 7.349], [3.082, 6.84, 7.88], [1.026, 2.406, 10.442], [7.867, 2.301, 6.956], [8.279, 9.181, 8.982], [9.19, 0.723, 5.216], [6.716, 6.516, 8.732], [3.444, 5.372, 5.775], [4.472, 10.071, 8.408], [1.948, 3.514, 6.774], [5.082, 8.482, 15.704], [4.111, 10.404, 9.941], [2.856, 9.693, 6.005], [6.354, 7.063, 13.094], [0.857, 3.742, 11.396], [3.34, 5.795, 9.076], [6.128, 8.336, 10.804], [6.215, 5.493, 12.525], [8.104, 3.951, 8.976], [0.556, 2.949, 8.967], [3.469, 4.04, 6.724], [1.305, 6.387, 14.784], [7.447, 10.14, 6.752], [4.297, 5.907, 15.025], [6.359, 0.797, 12.733], [2.768, 0.017, 12.334], [0.666, 5.295, 10.906], [0.782, 9.022, 11.152], [3.98, 4.497, 8.23], [5.157, 0.792, 7.583], [1.984, 5.589, 9.976], [6.167, 9.679, 13.14], [3.628, 0.822, 11.163], [7.414, 4.981, 6.688], [6.796, 8.4, 12.261], [8.368, 8.58, 12.24], [5.878, 3.54, 18.378], [4.567, 1.573, 17.991], [7.666, 1.07, 19.731], [4.446, 6.725, 17.519], [9.415, 10.416, 18.966], [10.049, 4.563, 13.958], [9.387, 2.423, 20.152], [0.3, 8.167, 18.032], [8.666, 2.574, 15.048], [7.78, 2.26, 17.982], [2.471, 9.472, 23.796], [4.28, 9.386, 18.451], [2.468, 2.788, 22.27], [1.138, 3.78, 15.264], [5.968, 8.036, 22.276], [0.667, 6.877, 19.644], [4.219, 6.633, 21.79], [2.67, 3.593, 16.512], [9.47, 9.468, 23.801], [7.718, 9.155, 21.983], [2.468, 1.411, 23.743], [9.42, 7.888, 20.218], [2.273, 0.039, 19.615], [4.221, 0.122, 23.368], [2.515, 3.797, 18.462], [7.151, 1.819, 15.907], [2.469, 6.662, 23.746], [0.719, 9.155, 21.98], [0.722, 6.634, 21.789], [7.37, 4.911, 18.581], [0.719, 3.905, 21.978], [5.969, 2.788, 22.271], [7.72, 0.121, 23.369], [2.467, 4.22, 23.797], [7.717, 6.635, 21.79], [6.078, 3.492, 16.28], [4.218, 1.384, 21.787], [7.719, 5.371, 23.369], [0.721, 1.383, 21.785], [9.469, 2.787, 22.27], [6.137, 2.544, 20.108], [5.97, 4.216, 23.8], [6.043, 7.532, 20.086], [4.219, 5.372, 23.371], [7.72, 1.383, 21.786], [7.855, 6.702, 19.599], [0.72, 5.371, 23.368], [9.47, 6.658, 23.743], [0.772, 1.235, 19.702], [4.219, 3.906, 21.982], [1.606, 5.475, 18.656], [9.469, 8.037, 22.274], [9.913, 4.446, 16.682], [4.222, 9.158, 21.979], [9.469, 1.407, 23.739], [0.706, 6.2, 12.298], [2.47, 8.038, 22.273], [4.223, 0.642, 19.72], [0.72, 0.122, 23.366], [2.45, 2.541, 20.122], [4.247, 7.568, 19.245], [2.473, 9.803, 16.061], [5.968, 9.466, 23.805], [2.449, 7.743, 20.131], [9.47, 4.218, 23.798], [4.314, 4.489, 18.944], [4.411, 10.312, 16.546], [0.861, 1.989, 14.501], [9.367, 3.789, 18.465], [5.97, 1.406, 23.738], [7.72, 3.906, 21.98], [5.966, 6.657, 23.746], [0.037, 1.314, 11.096], [6.556, 10.455, 16.329], [4.628, 3.565, 14.467], [6.126, 10.438, 19.931], [2.534, 4.142, 13.898], [9.305, 9.842, 10.765], [9.313, 6.972, 14.52], [9.604, 5.436, 19.582], [7.439, 8.572, 15.479], [6.768, 4.531, 13.705], [2.24, 0.568, 14.436], [9.387, 9.44, 16.373], [3.967, 1.251, 15.155], [3.09, 6.084, 13.37], [0.829, 8.398, 15.734], [9.707, 5.555, 10.257], [8.159, 4.938, 15.307], [8.07, 8.071, 18.052], [9.474, 2.354, 12.901], [2.84, 7.899, 12.658]]}, "structure_after_r2SCAN": {"cell_angstrom": [10.5, 10.5, 29.0], "elements": "Si Si O O O Si O Si Si O O Si O O Si O O O O O O Si O O Si Si Si Si O O O Si O O O O Si O Si O O O O O Si O O O Si O O Si O Si O O Si O O O Si O Si O O O O O Si O Si O Hf O Hf O O O O O O O O O Hf Hf Hf Hf O O O O O O O Hf Hf Hf O O O O O Hf Hf O O O O Hf O Hf O O O Hf O Hf Hf O Hf O O Hf O O O O Hf Hf Hf O Hf O O O O O Hf O Hf O O O O O Dy O O Dy O O Dy O Sc O O Sc Dy O Dy O Dy O", "tags": "11010011101110000100101101000010011000100000001101111100010111110011101111111111112121212122211211222122222122221212212212121221212111212111122211111111111111111111", "positions_angstrom": [[5.401, 6.651, 15.813], [5.723, 7.532, 9.49], [6.332, 1.3, 5.195], [7.8, 0.751, 11.889], [5.314, 8.679, 8.403], [4.929, 1.329, 6.049], [4.951, 1.445, 11.846], [8.409, 4.589, 10.424], [0.197, 5.852, 13.72], [9.841, 3.925, 6.922], [8.619, 3.446, 11.48], [9.839, 8.641, 17.798], [7.238, 5.522, 11.105], [1.359, 10.039, 5.442], [8.41, 9.022, 7.39], [3.289, 8.158, 5.622], [5.456, 6.79, 6.419], [4.85, 4.85, 12.334], [3.045, 9.826, 7.635], [9.927, 9.384, 6.96], [4.475, 6.588, 9.992], [8.284, 3.799, 7.384], [2.599, 1.857, 10.46], [1.131, 2.222, 18.006], [10.483, 0.13, 6.087], [1.837, 8.941, 12.307], [7.74, 1.018, 5.97], [6.879, 6.454, 7.113], [4.402, 2.863, 6.129], [0.426, 1.409, 6.957], [1.158, 9.31, 13.776], [3.821, 6.833, 6.401], [3.861, 0.31, 5.359], [6.444, 1.712, 13.881], [7.017, 6.377, 15.791], [8.003, 7.577, 6.784], [0.567, 2.962, 7.349], [3.082, 6.84, 7.88], [1.024, 2.284, 10.372], [7.867, 2.301, 6.956], [8.279, 9.181, 8.982], [9.19, 0.723, 5.216], [6.716, 6.516, 8.732], [3.444, 5.372, 5.775], [4.472, 10.071, 8.408], [1.948, 3.514, 6.774], [5.3, 8.224, 15.417], [4.19, 10.358, 9.957], [2.856, 9.693, 6.005], [6.207, 7.003, 13.011], [0.875, 3.59, 11.374], [3.39, 5.799, 9.07], [6.371, 8.299, 10.744], [6.357, 5.421, 12.472], [8.104, 3.951, 8.976], [0.556, 2.949, 8.967], [3.469, 4.04, 6.724], [1.522, 6.046, 14.687], [7.447, 10.14, 6.752], [4.521, 5.681, 14.876], [6.324, 0.786, 12.554], [2.796, -0.098, 12.232], [0.749, 5.15, 10.858], [0.715, 8.882, 11.189], [3.98, 4.497, 8.23], [5.157, 0.792, 7.583], [2.069, 5.479, 9.969], [5.856, 9.727, 12.884], [3.634, 0.797, 11.122], [7.414, 4.981, 6.688], [6.646, 8.408, 12.316], [8.2, 8.64, 12.723], [6.323, 3.215, 18.199], [5.029, 1.339, 17.74], [8.141, 0.67, 19.476], [4.836, 6.462, 17.332], [9.89, 10.005, 18.762], [10.232, 4.304, 13.847], [9.888, 1.988, 19.908], [0.757, 7.764, 17.825], [8.89, 2.307, 14.89], [8.197, 1.891, 17.746], [2.985, 8.991, 23.554], [4.764, 9.129, 18.173], [2.983, 2.307, 22.029], [1.453, 3.609, 15.098], [6.482, 7.556, 22.034], [1.164, 6.427, 19.402], [4.733, 6.153, 21.548], [3.11, 3.31, 16.196], [9.984, 8.987, 23.559], [8.233, 8.675, 21.742], [2.982, 0.931, 23.501], [9.939, 7.439, 19.996], [2.773, -0.376, 19.391], [4.735, -0.358, 23.126], [3.011, 3.369, 18.171], [7.377, 1.551, 15.698], [2.984, 6.181, 23.504], [1.233, 8.674, 21.738], [1.236, 6.154, 21.547], [7.865, 4.552, 18.288], [1.233, 3.424, 21.736], [6.483, 2.308, 22.029], [8.234, -0.36, 23.127], [2.981, 3.74, 23.555], [8.232, 6.155, 21.548], [6.428, 3.294, 16.126], [4.732, 0.904, 21.545], [8.234, 4.891, 23.127], [1.236, 0.903, 21.543], [9.984, 2.307, 22.028], [6.614, 2.149, 19.895], [6.485, 3.736, 23.558], [6.542, 7.124, 19.865], [4.733, 4.891, 23.13], [8.235, 0.903, 21.544], [8.344, 6.282, 19.377], [1.234, 4.89, 23.126], [9.984, 6.178, 23.502], [1.267, 0.806, 19.444], [4.734, 3.425, 21.741], [2.012, 4.982, 18.396], [9.984, 7.557, 22.033], [10.311, 4.123, 16.495], [4.737, 8.677, 21.737], [9.984, 0.927, 23.497], [0.81, 6.049, 12.229], [2.985, 7.557, 22.032], [4.696, 0.344, 19.452], [1.234, -0.358, 23.125], [2.976, 2.1, 19.856], [4.758, 7.341, 19.023], [2.788, 9.57, 15.945], [6.483, 8.985, 23.563], [2.949, 7.29, 19.881], [9.984, 3.738, 23.556], [4.751, 4.139, 18.733], [4.77, 10.001, 16.248], [1.103, 1.841, 14.352], [9.846, 3.378, 18.247], [6.485, 0.925, 23.496], [8.234, 3.425, 21.739], [6.481, 6.176, 23.504], [0.036, 1.163, 10.979], [6.931, 10.14, 15.939], [4.824, 3.382, 14.341], [6.587, 10.068, 19.668], [2.762, 3.973, 13.644], [9.219, 9.716, 10.837], [9.527, 6.698, 14.441], [10.075, 4.998, 19.389], [7.952, 8.276, 15.091], [6.988, 4.513, 13.641], [2.441, 0.391, 14.369], [9.808, 9.06, 16.201], [4.24, 0.989, 14.964], [3.322, 5.898, 13.197], [1.256, 8.095, 15.597], [9.81, 5.456, 10.203], [8.367, 4.658, 15.291], [8.537, 7.662, 17.895], [9.623, 2.262, 12.788], [2.896, 7.757, 12.575]]}, "notes_on_the_results": {"known_limit": "Where our DFT code holds a lanthanide's 4f shell in the core, it uses pslibrary's PAW files with an added f projector. That projector was set by agreement with VASP, so a repeat in VASP isn't wholly independent. "}, "run_times": ["melt and quench of 2 cells with the learned potential PET-MAD, 64 runs (164 atoms): 2,870 to 5,125 s each on 4 vCPUs (AMD EPYC).", "r²SCAN relaxation in our DFT code, 128 runs (164 atoms): 122 to 1,159 s each on 16 vCPUs (AMD EPYC, Intel Xeon).", "HSE06 single point in our DFT code, 4 runs (164 atoms): 461 to 818 s each on 16 vCPUs (AMD EPYC, Intel Xeon)."]}